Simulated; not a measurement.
{"formula": "Zn4MnTe5", "space_group": "Cm", "property": "dielectric response", "method": {"name": "r²SCAN+rVV10 finite displacements for the vibrations and the Born charges, by forces and Berry phases, and PBEsol+U (U = 3.9 eV on Mn) perturbation theory for the electronic permittivity, at 0 K, in its magnetic order and averaged over that order's domains", "program": "dft", "known_error": "In our tests on magnetic insulators, nearly all with a U, PBEsol's electronic permittivity on its own structures was typically 17% above the measured one (17 crystals, whose mean errors ran from 5 to 40%), and in CrN, where it stood in as it does here, both permittivities were about 35% above those of one measured film."}, "notes": ["The indices and the reflectance, at normal incidence, hold well below the gap and above the vibrations, and the polarisability is by Clausius and Mossotti's relation. A single permittivity is a mean over directions, and the single index and the reflectance follow from the mean electronic permittivity. The principal indices are listed lowest first, and the birefringence is their spread.", "Tensors have x along a and y in the plane of a and b, and a Born tensor is that of the atom at its site's listed position, with a row for each direction of the field. An element's sites are numbered in the structure's order.", "The listed frequencies are harmonic, at Γ and transverse, with each degenerate set given once. Stability away from Γ wasn't calculated.", "The static permittivity is for a cell that keeps its shape, so it leaves out any part from a piezoelectric strain.", "The values leave out spin–orbit coupling.", "The remaining notes are on the crystal's structure and ground state.", "Without a U, the gap in r²SCAN+rVV10 of a compound with moments on an open d shell can be several times too narrow.", "With spin–orbit coupling a gap in r²SCAN+rVV10 is usually too narrow, so it needn't be nearer the real one than the gap without.", "r²SCAN+rVV10 can choose the wrong magnetic order, or give one to a crystal that really has none."], "caution": "Some of these results are doubtful; see the notes after them.", "values": {"static_permittivity": 11.0, "electronic_permittivity": 8.56, "ionic_permittivity": 2.41, "refractive_index": 2.92, "principal_refractive_indices": [2.919, 2.927, 2.929], "birefringence": 0.011, "reflectance_below_the_gap": 0.241, "electronic_polarisability_Å3_per_formula_unit": 49.0, "static_permittivity_tensor": [[10.9, 0, 0], [0, 11.0, 0], [0, 0, 11.0]], "electronic_permittivity_tensor": [[8.54, 0, 0.02], [0, 8.58, 0], [0.02, 0, 8.55]], "born_charges_e": [{"site": "Zn1", "mean": 2.02, "tensor": [[2.0, 0, 0.03], [0, 2.03, 0], [-0.01, 0, 2.03]]}, {"site": "Zn2", "mean": 2.01, "tensor": [[2.0, 0, 0.03], [0, 2.03, 0], [0.04, 0, 2.0]]}, {"site": "Zn3", "mean": 2.01, "tensor": [[2.05, 0, -0.02], [0, 2.0, 0], [-0.05, 0, 1.99]]}, {"site": "Zn4", "mean": 2.02, "tensor": [[2.02, 0, -0.04], [0, 2.01, 0], [0.03, 0, 2.03]]}, {"site": "Mn", "mean": 1.74, "tensor": [[1.73, 0, 0.04], [0, 1.67, 0], [0.04, 0, 1.82]]}, {"site": "Te1", "mean": -1.97, "tensor": [[-1.99, 0, -0.02], [0, -1.94, 0], [-0.04, 0, -1.99]]}, {"site": "Te2", "mean": -1.94, "tensor": [[-1.92, 0, -0.05], [0, -1.91, 0], [-0.05, 0, -1.99]]}, {"site": "Te3", "mean": -1.96, "tensor": [[-1.96, 0, -0.03], [0, -1.97, 0], [0.03, 0, -1.95]]}, {"site": "Te4", "mean": -1.97, "tensor": [[-1.99, 0, 0.02], [0, -2.0, 0], [-0.01, 0, -1.91]]}, {"site": "Te5", "mean": -1.96, "tensor": [[-1.94, 0, 0.03], [0, -1.93, 0], [0.03, 0, -2.02]]}], "infrared_active_frequencies_cm-1": [45, 49, 50, 50, 57, 63, 67, 70, 108, 112, 122, 128, 171, 173, 174, 175, 175, 177, 178, 178, 181, 182, 185, 187, 196, 197, 207], "permittivity_that_each_adds": [0.01, 0.0, 0.0, 0.01, 0.0, 0.01, 0.0, 0.01, 0.0, 0.0, 0.0, 0.0, 0.05, 0.07, 0.07, 0.16, 0.07, 0.0, 0.43, 0.49, 0.42, 0.11, 0.1, 0.04, 0.15, 0.11, 0.08], "other_optical_frequencies_cm-1": [], "highest_polar_longitudinal_frequency_cm-1": 214}, "structure": {"cell": {"a": 14.362, "b": 4.313, "c": 10.618, "beta": 119.38}, "sites": [["Zn", "2a", 0, 0, 0], ["Zn", "2a", 0.1998, 0, 0.7959], ["Zn", "2a", 0.403, 0, 0.6063], ["Zn", "2a", 0.6041, 0, 0.4026], ["Mn", "2a", 0.802, 0, 0.2013], ["Te", "2a", 0.0065, 0, 0.2525], ["Te", "2a", 0.1969, 0, 0.0425], ["Te", "2a", 0.4003, 0, 0.8526], ["Te", "2a", 0.6002, 0, 0.6486], ["Te", "2a", 0.8039, 0, 0.458]], "relaxed_in": "r²SCAN+rVV10", "starting_structure": "a guess, made by putting other elements into another crystal's structure, and relaxing or resizing it with learned potentials"}, "ground_state": {"method": "r²SCAN+rVV10", "program": "dft", "energy_above_hull_meV_per_atom": 11, "magnetic_order": "antiferromagnetic"}, "notes_on_the_results": {"notes": ["Those differ slightly, which adds to the error of any difference between the runs, and can by itself fail a check.", "Perturbation theory here doesn't take r²SCAN with spin, so the electronic permittivity is PBEsol+U's, on the same structure. HSE06 gave no electronic permittivity. The response to a field didn't converge with the k-points of our usual mesh, and no finer one was run. So PBEsol stood in for HSE06, with a U of 3.9 eV on Mn. In our tests PBEsol+U's value was 8 to 34% above HSE06's in seven magnets, and 81% in one with a narrow gap, so it doesn't compare well with another crystal's in HSE06.", "Of the 2.41 that the ions add to the mean permittivity, 0.49 comes from the vibration at 178 cm⁻¹ (kinetic energy 63% Zn and 37% Te), 0.43 from that at 178 cm⁻¹ (63% Zn and 37% Te) and 0.42 from that at 181 cm⁻¹ (63% Zn and 35% Te). The lowest vibration that adds 0.1 or more is at 175 cm⁻¹ (62% Zn and 37% Te), and adds 0.16. The polar vibrations' mean frequency, weighted by what each adds and taken over inverse squares, is 181 cm⁻¹. That leaves out those under 171 cm⁻¹, which together add only 0.05.", "The lowest optical vibration's kinetic energy is 65% Te, 20% Mn and 16% Zn, and the highest one's 73% Mn and 24% Te.", "For comparison, the crystal was relaxed again and calculated wholly in PBEsol, with a U of 3.9 eV on Mn, without dispersion forces. Its volume there is 0.1% larger. Its gap on the k-mesh is then 1.42 eV. That gives a mean electronic permittivity of 8.54 and a static one of 10.9, with the lowest vibration at 42 cm⁻¹. That relaxation, and any run in PBEsol with phonons or Berry phases, count in this record's times, but not in its values.", "A separate calculation in HSE06, on the structure that is given, and free to go on to a finer k-mesh, gave a mean electronic permittivity of 7.08.", "The remaining notes are on the crystal's structure and ground state.", "The ground state's band edges weren't searched for again with spin–orbit coupling, so its gap with that may be too wide."]}, "run_times": {"this_property": ["r²SCAN+rVV10 finite-difference Γ-point phonons with their ground state (20 atoms, 36 k-points, spin-polarised): 29 min on 16 vCPUs (Intel Xeon).", "r²SCAN+rVV10 single point with Berry-phase polarisation, 61 runs (20 atoms, 48 k-points, spin-polarised): 32 s to 4.4 min each on 16 vCPUs, summing to 84 min.", "HSE06 single point (20 atoms, 12 k-points, spin-polarised): 1.7 min on 16 vCPUs (Intel Xeon).", "HSE06 DFPT permittivity and Born charges with their ground state (20 atoms, 12 k-points, spin-polarised): 57 min on 32 vCPUs (Intel Xeon).", "PBEsol+U single point (20 atoms, 18 k-points, spin-polarised): 44 s on 4 vCPUs (Intel Xeon).", "PBEsol+U single point, 2 runs (20 atoms, 80 k-points, spin-polarised): 39 to 72 s each on 16 vCPUs (Intel Xeon).", "PBEsol+U single point with band energies, 4 runs (20 atoms, 80 k-points, spin-polarised): from 61 s (bands at 7 k-points) to 7.4 min (bands at 106 k-points) on 16 vCPUs (Intel Xeon), summing to 12 min.", "PBEsol+U DFPT permittivity and Born charges with their ground state (20 atoms, 12 k-points, spin-polarised): 13 min on 16 vCPUs (Intel Xeon).", "PBEsol+U DFPT permittivity and Born charges with their ground state (20 atoms, 60 k-points, further k-points of its own for the field's response, spin-polarised): 17 min on 16 vCPUs (Intel Xeon).", "PBEsol+U relaxation (20 atoms, 18 k-points, spin-polarised, 4 steps): 35 s on 16 vCPUs (Intel Xeon).", "PBEsol+U DFPT Γ-point phonons, permittivity and Born charges with their ground state (20 atoms, 60 k-points, further k-points of its own for the field's response, spin-polarised): 19 min on 16 vCPUs (Intel Xeon).", "Together these used 78 vCPU-hours."]}}